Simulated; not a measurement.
{"formula": "ScMgRu4Ga2", "space_group": "P4/mmm", "property": "magnetocrystalline anisotropy and orbital moments", "method": {"name": "r²SCAN with spin–orbit coupling, in the projected form, by second variation, summed by tetrahedra, without the spins' canting", "program": "dft", "known_error": "On 20 ferromagnetic metals in our tests, given their measured structures and orders, it had the measured easy direction for 16 and the anisotropy constant within a factor of two for 10, but another order can reverse its sign. r²SCAN has no unique form for spins that can tilt. On 60 random magnets with small cells, in the DFT code but with smearing, older PAW data and coarser k-meshes, the spin–orbit part in its multicollinear form, which we trust less, differed from the projected form's by a median of 21%, and had the other sign for 6."}, "notes": ["The anisotropy is for 0 K, and includes the dipolar energy. We haven't tested the orbital moments against measurements."], "caution": "The crystal's structure or ground state is in some doubt; see the notes after the results.", "values": {"anisotropy_constant_MJ_per_m3": -0.39, "anisotropy_energy_meV_per_magnetic_atom": -0.071, "easy_plane_at_right_angles_to": "c", "direction_is_clear_of_the_k_point_error": true, "spin_magnetisation_T": 0.19, "orbital_moments_μB": {"spins along c": {"Sc": -0.002, "Ru": 0.06}, "spins along a": {"Sc": -0.004, "Ru": 0.061}}}, "structure": {"cell": {"a": 4.359, "c": 6.098}, "sites": [["Sc", "1a", 0, 0, 0], ["Mg", "1d", 0.5, 0.5, 0.5], ["Ru", "4i", 0, 0.5, 0.2588], ["Ga", "1b", 0, 0, 0.5], ["Ga", "1c", 0.5, 0.5, 0]], "relaxed_in": "r²SCAN", "starting_structure": "a calculated one from the Open Quantum Materials Database"}, "ground_state": {"method": "r²SCAN", "program": "dft", "energy_above_hull_meV_per_atom": 117, "magnetic_order": "ferromagnetic", "kind_of_order_is_decided_in_this_method": false}, "notes_on_the_results": {"notes": ["Spin–orbit coupling is added to the collinear state by second variation. In r²SCAN the spin moments within atomic spheres are Sc −0.05, Ru 0.47 μB.", "The spins lie in the plane at right angles to c. Along c they cost 0.071 meV per magnetic atom more, so K = −0.394 MJ/m³, to within about 0.076 from the k-points and how they are summed.", "In meV per magnetic atom, the energy along a less that along c is made of −0.044 from spin–orbit coupling in second variation with smearing, −0.028 from removing the smearing and +0.000 from the dipolar fields between the atoms (without a sample's shape). Half the change in each element's spin–orbit energy is Sc +0.000, Mg +0.000, Ru −0.039, Ga −0.001. That splits what two elements cause together equally between them, and would add up to the first part if second order were exact. The shares leave out what removing the smearing adds, so they are at best a rough guide to which element causes the anisotropy.", "Orbital moments are means over a site's atoms, projected on orthogonalised (Löwdin) atomic orbitals, in second variation, and positive where parallel to the atom's spin.", "The anisotropy field 2|K|/M would be 5.1 T, but no field, magnetic hardness or energy product is given as a value where μ₀M is under 0.2 T.", "The dipolar part is summed over the spin density of the run without spin–orbit coupling. It leaves out each atom's field on itself, taking an atom to be all the points that lie nearest to it.", "In its projected form, r²SCAN sees the spin density only along the direction that is being tested, so a tilt of the spins away from that direction has no exchange field. Symmetry lets the spins cant when they lie along some of these directions. The projected form leaves out the energy of that canting, which can exceed the whole anisotropy, and reverse its sign.", "The finest k-mesh has 11,664 points. The directions' energies are summed on it by tetrahedra, which have no smearing but converge more slowly with the k-mesh. The density, the spin and orbital moments and the elements' shares have a Gaussian smearing of 0.1 eV. The PAW data and the cutoff, of 495 eV, are the defaults of the DFT code.", "The remaining notes are on the crystal's structure and ground state.", "The magnetic order is undecided, since the lowest states are too close to rank with confidence. DFT often gives a metal weak moments that the real one lacks, so this one's may not be real.", "The ground state leaves out spin–orbit coupling, which is strong on Ru, and can change or remove the moments, and with them the order and any gap."]}, "run_times": {"this_property": ["r²SCAN single point (8 atoms, 432 k-points, spin-polarised): 17 s on 4 vCPUs (Intel Xeon).", "NumPy and SciPy, dipolar sum over the spin density: 4 s on 4 vCPUs (Intel Xeon).", "r²SCAN single point with force-theorem magnetic anisotropy, continued from the converged state, 2 runs (8 atoms, 432 k-points, spin-polarised): 2.4 min (3,456-point k-mesh for the non-self-consistent bands) and 4.5 min (11,664-point k-mesh for the non-self-consistent bands) on 4 vCPUs (Intel Xeon).", "Together these used 29 vCPU-minutes."]}}